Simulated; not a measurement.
{"formula": "YCr2Si2C", "space_group": "P4/mmm", "property": "Bader charges", "method": {"name": "r²SCAN, with Bader's analysis of the density", "program": "our DFT code", "known_error": "In our tests on over 100 crystals, our DFT code's and VASP's mean charges of an element differed by 0.01 e in the median, and by about 0.3 e at most, in perchlorates, where our DFT code's match a calculation with all the electrons."}, "notes": ["A Bader charge is not an oxidation state: in a salt it's usually smaller, and in an alloy it also counts how the atoms share the space.", "Our own script averages the atoms' charges, and gives any maximum of the density on a bond between two like atoms of a non-metal or metalloid to those atoms.", "Electrons between the atoms, as in an electride, count as an atom's unless the density has a maximum there.", "The remaining notes are on the crystal's structure and ground state.", "r²SCAN puts the magnetic metals Cr, Fe and Co too low in energy beside many of their compounds, so one that has been made can seem unstable, most of all where that element is among its competing phases.", "r²SCAN can give a metal moments that are too large, or that the real one lacks, and can choose the wrong order."], "values": {"mean_charges_e": {"Y": 1.73, "Cr": 0.73, "Si": -0.85, "C": -1.49}, "mean_basin_volumes_Å3": {"Y": 14.3, "Cr": 10.3, "Si": 18.6, "C": 11.2}}, "structure": {"cell": {"a": 3.949, "c": 5.343}, "sites": [["Y", "1a", 0, 0, 0], ["Cr", "2e", 0, 0.5, 0.5], ["Si", "2h", 0.5, 0.5, 0.2229], ["C", "1b", 0, 0, 0.5]], "relaxed_in": "r²SCAN", "starting_structure": "a calculated one from the Materials Project"}, "ground_state": {"method": "r²SCAN", "program": "our DFT code", "energy_above_hull_meV_per_atom": 21, "magnetic_order": "antiferromagnetic"}, "run_times": {"this_property": ["Our DFT code, r²SCAN single point with Bader charges (12 atoms, 588 k-points, spin-polarised): 16 s on 16 vCPUs (AMD EPYC)."]}}